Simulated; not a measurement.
{"formula": "AgPO3", "space_group": "P2_1/c", "property": "lattice thermal conductivity", "of": {"temperature_K": 600}, "method": {"name": "the phonons' Boltzmann equation with three-phonon, four-phonon and isotope scattering, and wave-like tunnelling between branches, on forces from r²SCAN", "program": "The DFT code, phono3py 4.13 and FourPhonon 1.3, with our own scripts for the force constants", "known_error": "In our tests near 300 K, some in PBEsol, crystals that were too anharmonic for this method or had imaginary modes came out at 0.3 to 4 times the measured value."}, "notes": ["An element's sites are numbered in the order in which the structure lists them.", "Wavevectors q are in the reciprocal axes of the conventional cell.", "The remaining notes are on the crystal's structure and ground state.", "r²SCAN puts Cu's and Ag's filled d levels too high, so such a compound's gap is typically 0.8 to 1.5 eV too narrow, and can close."], "caution": "Some of these results are doubtful; see the notes after them.", "values": {"conductivity_W_per_m_K": null}, "structure": {"cell": {"a": 7.348, "b": 5.972, "c": 13.643, "beta": 118.53}, "sites": [["Ag", "4e", 0.0068, 0.1737, 0.1208], ["Ag", "4e", 0.2323, 0.0869, 0.4644], ["P", "4e", 0.242, 0.696, 0.2284], ["P", "4e", 0.435, 0.6065, 0.6115], ["O", "4e", 0.1166, 0.6379, 0.7525], ["O", "4e", 0.1339, 0.5512, 0.1267], ["O", "4e", 0.2449, 0.0323, 0.0443], ["O", "4e", 0.3617, 0.5461, 0.3376], ["O", "4e", 0.4341, 0.6829, 0.7246], ["O", "4e", 0.4777, 0.7, 0.0569]], "relaxed_in": "r²SCAN", "starting_structure": "a measured one from the Crystallography Open Database"}, "ground_state": {"method": "r²SCAN", "program": "dft", "energy_above_hull_meV_per_atom": 0, "magnetic_order": "none"}, "notes_on_the_results": {"notes": ["The conductivity isn't settled, since at 600 K the calculated widths of its phonons are on average 20.1% of their frequencies, counting none as over 100%, and we trust this perturbation theory only up to 8%. Without four-phonon scattering, whose calculated rates are unsure once they are so high, the mean width would be 10.7%. The fitted force constants give no imaginary phonon.", "The solution itself came to 0.80 W/(m K), as a mean over directions. That and the figures below may be far off, and count as no values. In our tests, crystals that were too anharmonic mostly came out at 0.4 to 0.9 times their measured conductivities, but CuI at 4 times. The force constants were fitted to the forces in 70 randomly displaced supercells, with Born charges found by perturbation theory with r²SCAN.", "By direction, the solution came to 0.73 W/(m K) along a, 1.02 along b and 0.65 along c.", "The heat capacity is 2.75 MJ/(m³ K). In displacements as large as classical thermal motion's, the cubic forces are 21% of the harmonic ones. The strongest bonds set that figure, which says little of a loosely held atom. Over all the modes, most of which carry little heat, the phonons' widths are on average 20.1% of their frequencies, and would be 10.7% without four-phonon scattering. Four-phonon collisions make 35% of the scattering of those that carry the heat.", "Half of the heat is carried by phonons below 470 cm⁻¹, and nine tenths below 911, in a spectrum that reaches 1252 and whose widest gap runs from 581 to 696. Half is carried by free paths of over 0.53 nm, in modes that hold 5.6% of the heat capacity. Half is carried by phonons that are faster than 1.4 km/s, and half by those that live longer than 0.44 ps. These medians follow whichever modes still carry the heat, so more scattering can raise them.", "By frequency, in steps of 200 cm⁻¹ from zero, the shares of the heat are 41, 6, 34, 8, 7 and 5%, with 1% above 1200. By branch, counted from the lowest at each wavevector, the first 6 carry 9, 11, 4, 1, 0 and 0%, and the other 114 together 73%.", "These are the 8 modes with the largest shares of the heat on this mesh of 105 wavevectors, each with its number of equivalent wavevectors, its frequency, speed and lifetime, and their joint share: branch 3 at q = (0, 1/7, 0), ×2, 31 cm⁻¹, 3.4 km/s, 1.2 ps, 1.8%; branch 2 at q = (0, 1/7, 0), ×2, 18 cm⁻¹, 2.1 km/s, 2.9 ps, 1.8%; branch 2 at q = (0, 0, 1/3), ×2, 18 cm⁻¹, 2.0 km/s, 2.6 ps, 1.8%; branch 2 at q = (1/5, 1/7, 0), ×4, 24 cm⁻¹, 1.6 km/s, 2.3 ps, 1.6%; branch 1 at q = (1/5, 0, 0), ×2, 18 cm⁻¹, 1.9 km/s, 2.6 ps, 1.6%; branch 2 at q = (1/5, 0, −1/3), ×2, 17 cm⁻¹, 1.8 km/s, 2.8 ps, 1.5%; branch 1 at q = (0, 0, 1/3), ×2, 18 cm⁻¹, 1.9 km/s, 2.4 ps, 1.4%; branch 1 at q = (0, 1/7, 0), ×2, 14 cm⁻¹, 1.6 km/s, 3.9 ps, 1.4%. The modes nearest Γ also stand for the longer waves that the mesh misses, so their shares, and those of the lowest frequencies, depend on the mesh. The four-phonon rates are sampled at random, so the lifetime and share of a mode that is scattered mostly that way can be far off.", "It would be 17% higher without four-phonon scattering, the same with one isotope of each element, and the same by relaxation times, which treat every collision as resisting the flow. Tunnelling between modes gives 78% of it, or 0.62 W/(m K), which is left out of the shares of the heat above. In grains of 100 nm, whose walls scatter every phonon, it is 0.80 W/(m K), or 100% as much. That includes 0.62 W/(m K) of tunnelling, which was calculated again with the walls' scattering added to the modes' widths. Of the heat in those grains, tunnelling aside, half is carried below 472 cm⁻¹ and nine tenths below 911, and the lowest three branches carry 24%. With tunnelling, the conductivity within such a grain is 0.73 W/(m K) along a, 1.02 along b and 0.65 along c. Tunnelling isn't calculated again for the mean values without four-phonon scattering and with one isotope of each element, but is held at 0.62 W/(m K).", "By the fitted force constants, the lowest optical mode at Γ is 39 cm⁻¹, with 93% of its kinetic energy on Ag (68% on Ag2 and 25% on Ag1); and the lowest mode of the waves that double the cell, at q = (0, 0, 1/2), is 26 cm⁻¹, moving the atoms mostly along b, with 59% of its kinetic energy on Ag (36% on Ag1 and 24% on Ag2), 25% on O and 16% on P. Under 40 cm⁻¹ the fit can be off by tens of cm⁻¹, and can hide a weak instability. A mode can be low because its atoms are heavy, so these shares needn't show which atom is held most loosely.", "At 600 K its phonons are strongly damped. Heat then also shifts their frequencies, which is left out, and can change the value by a third or more.", "A separate calculation of its harmonic spectrum, by frozen waves, found no imaginary mode at its own wavevectors."]}, "run_times": {"this_property": ["Drawing of randomly displaced supercells: 6 s on 4 vCPUs (AMD EPYC).", "r²SCAN single point, 74 runs: from 8 s (120 atoms, 2 k-points) to 78 s (200 atoms, 6 k-points) on 16 vCPUs, summing to 26 min.", "r²SCAN DFPT permittivity and Born charges with their ground state (40 atoms, 36 k-points, further k-points of its own for the field's response): 91 s on 16 vCPUs (AMD EPYC).", "phono3py and FourPhonon, phonon Boltzmann transport with three-phonon scattering and randomly sampled four-phonon processes, after a fit of force constants to given forces (40 atoms, 105 three-phonon q-points): 13 min on 16 vCPUs (Intel Xeon).", "Together these used 11 vCPU-hours."]}}